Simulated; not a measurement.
{"formula": "Sn4Se3S", "space_group": "Pm", "property": "surface energy and band edges", "of": {"face": "(1 0 -1)", "terminations": ["Sn, with Se at 0.44 Å and S at 1.72 Å beneath it as cut", "Se, with Sn at 1.58 Å beneath it as cut"]}, "method": {"name": "r²SCAN+rVV10 on a slab, with HSE06 for the band edges that are marked so", "program": "dft", "known_error": "In our tests on ten faces, ionisation energies were on average 0.4 eV off in HSE06 and 0.8 in r²SCAN, and up to 1.1 and 1.7 too low (MgO), and seven faces' affinities 0.3 and 0.4 eV off on average, and up to 0.9 and 1.2; the surface energy is untested."}, "notes": ["Layers, chains or molecules can stay where the learned potential left them, with forces under the limit, so the outer atoms' moves are unsure.", "The cut isn't flat, but goes round some atoms.", "The cut breaks 4.0 Sn–Se (2.76 to 2.78 Å) bonds per nm², besides 14.0 Sn–Se (3.35 to 3.43 Å) contacts, for the two new faces together.", "The slab's two sides differ, so its energy and stress are their means, and any pair of numbers is in the order of the terminations.", "The slab is bare and stoichiometric. A learned potential (PET-OMat) chose its cut and starting positions, from which r²SCAN+rVV10 relaxed it, with its middle held. A reconstruction may have been missed.", "The values leave out spin–orbit coupling."], "caution": "The crystal's structure or ground state is in some doubt; see the notes after the results.", "values": {"mean_surface_energy_J_per_m2": 0.43, "ionisation_energy_eV": [4.96, 5.72], "electron_affinity_eV": [4.13, 4.89], "ionisation_energy_hse06_eV": [5.03, 5.81], "electron_affinity_hse06_eV": [4.04, 4.82], "mean_tensile_surface_stress_averaged_over_directions_N_per_m": 0.7, "outer_atoms_move_out_from_slab_middle_A": [{"Sn": -0.12}, {"Se": 0.22}]}, "structure": {"cell": {"a": 4.559, "b": 4.079, "c": 11.425, "beta": 90.15}, "sites": [["Sn", "1a", 0, 0, 0], ["Sn", "1a", 0.2405, 0, 0.502], ["Sn", "1b", 0.4662, 0.5, 0.2595], ["Sn", "1b", 0.7451, 0.5, 0.7711], ["Se", "1a", 0.3438, 0, 0.7416], ["Se", "1a", 0.8715, 0, 0.2362], ["Se", "1b", 0.8398, 0.5, 0.5332], ["S", "1b", 0.3674, 0.5, 0.0335]], "relaxed_in": "r²SCAN+rVV10", "starting_structure": "a calculated one from the Open Quantum Materials Database", "slab": {"atoms": 40, "thickness_A": 21.2, "surface_cell": {"a": 4.08, "b": 12.29, "gamma": 90.0}}}, "ground_state": {"method": "r²SCAN+rVV10", "program": "dft", "energy_above_hull_meV_per_atom": 3, "magnetic_order": "none"}, "notes_on_the_results": {"notes": ["Another cut of this face gives 0.38 J/m², as the mean of its two sides.", "The remaining notes are on the crystal's structure and ground state.", "At its size, the gap in r²SCAN+rVV10 is typically 20 to 40% too narrow, by our tests, and can be under half the real one."]}, "run_times": {"this_property": ["The learned potential PET-OMat, first guess at the structure, which DFT may not use (8 atoms): 15 s on 4 vCPUs (AMD EPYC).", "The learned potential PET-OMat, screening and relaxations of candidate slabs, 4 runs (at most 128 atoms): from 55 s (1 face) to 2.2 min (12 faces) on 16 vCPUs (AMD EPYC), summing to 5.0 min.", "r²SCAN+rVV10 single point, 18 runs: from 12 s (16 atoms, 49 k-points, cell with vacuum) to 1.8 min (40 atoms, 70 k-points, cell with vacuum) on 16 vCPUs (AMD EPYC), summing to 11 min.", "r²SCAN+rVV10 single point, 8 runs: from 15 s (8 atoms, 168 k-points) to 40 s (24 atoms, 8 k-points, cell with vacuum) on 4 vCPUs, summing to 3.7 min.", "r²SCAN+rVV10 relaxation in a fixed cell, 8 runs (12 k-points, cell with vacuum): from 34 s (24 atoms, 7 steps) to 86 s (40 atoms, 8 steps) on 16 vCPUs (AMD EPYC), summing to 7.2 min.", "r²SCAN+rVV10 single point with band energies, 4 runs (40 atoms, bands at 21 k-points, cell with vacuum): from 76 s to 90 s (both of those: 21 k-points) on 16 vCPUs (AMD EPYC), summing to 5.6 min.", "r²SCAN+rVV10 single point with band energies, 2 runs (8 atoms, bands at 1 k-point): 11 s (96 k-points) and 14 s (72 k-points) on 4 vCPUs.", "HSE06 single point with band energies (8 atoms, 72 k-points, bands at 6 k-points): 23 s on 16 vCPUs (AMD EPYC).", "HSE06 single point, 4 runs (24 atoms, 8 k-points, cell with vacuum): 51 to 85 s each on 16 vCPUs (AMD EPYC), summing to 4.9 min.", "Together these used 9.4 vCPU-hours.", "These runs were for 6 cuts of its faces together."]}}